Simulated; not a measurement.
{"formula": "Sr3Zn4Ga2", "space_group": "C2/m", "property": "magnetic ground state among collinear orders", "method": {"name": "r²SCAN", "program": "dft", "known_error": "On metals with no moment on V to Ni or in an f shell in our tests, it told rightly whether a magnet has a net moment or is an antiferromagnet in 4 of 7, gave moments to 7 of 18 that have no magnetic order, and made weak magnets' moments several times too large. Its competing phases and elements may have used any of our builds. Put on one zero, their energies agreed within 0.13 meV per atom in nine of ten, but about one magnetic run in fifty ended in another state."}, "notes": ["The moments are spins alone, and a site's is that within a sphere whose radius is about 0.4 of its atom's shortest bond.", "A label such as Sr1 counts that element's sites, in the structure's order."], "caution": "Some of these results are doubtful; see the notes after them.", "structure": {"cell": {"a": 11.382, "b": 4.437, "c": 8.993, "beta": 106.85}, "sites": [["Sr", "2a", 0, 0, 0], ["Sr", "4i", 0.3807, 0, 0.6256], ["Zn", "4i", 0.0881, 0, 0.6394], ["Zn", "4i", 0.2721, 0, 0.9266], ["Ga", "4i", 0.3076, 0, 0.2327]], "relaxed_in": "r²SCAN", "starting_structure": "a calculated one from the Alexandria database"}, "values": {"magnetic_order": "ferromagnetic", "kind_of_order_is_decided_in_this_method": false, "net_moment_μB_per_formula_unit": 0.6, "magnetisation_T": 0.032, "site_moments_μB": {"Sr1": 0.06}, "spin_polarisation_at_fermi_level_percent": -2, "list_of_orders": [{"order": "parallel spins", "energy_meV_per_magnetic_atom": 0}, {"order": "no moments", "energy_meV_per_magnetic_atom": 11.1}]}, "ground_state": {"method": "r²SCAN", "program": "dft", "energy_above_hull_meV_per_atom": 56}, "notes_on_the_results": {"notes": ["By their coarse meshes of k-points, the list's energies can be several meV off.", "The polarisation is averaged over about 0.1 eV, and is negative since it favours the minority spin.", "Another structure of this formula, one from Alexandria in space group C2/m too but with its atoms arranged differently, lies 49 meV per atom below the crystal.", "The magnetic order is undecided, since no order with opposed spins was tried. The values are for parallel spins. DFT often gives a metal weak moments that the real one lacks, so this one's may not be real.", "This is the lowest state found from two collinear starts. The list's distances and energies, per magnetic atom, are from rougher runs with fewer k-points, on the structure relaxed from parallel spins. With the full k-points, and relaxed only where that promised a gain, the best other state lies 10.3 meV per magnetic atom higher. Most of the moment lies outside the spheres of the atoms that count as magnetic, so these energies aren't couplings between those atoms' spins. The atoms that count as magnetic here are 1/3 of the Sr."]}}